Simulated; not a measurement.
{"material": "amorphous As₃₀Ge₁₈Te₅₂", "nominal_atomic_percent": {"As": 30.0, "Ge": 18.0, "Te": 52.0}, "how_its_cells_were_made": "A learned potential (a NEP) cooled 6 melts of about 100 atoms (starting temperature 1200 K) at 0.7 K/ps, under 0.3 GPa, and another, PET-MAD, annealed them. VASP, in r²SCAN+rVV10 without spin, then relaxed each glass's atoms and volume at 0 K. The melts were cooled under a load, which was chosen to bring six trial glasses near their measured densities. So fast a quench leaves more disorder than a real glass has, and the composition may really crystallise or unmix.", "cell": "Number 5 of 6. One cell's values scatter about the glass's.", "atoms_in_the_cell": {"As": 30, "Ge": 18, "Te": 52}, "structure": {"method": "A learned potential's quench, last relaxed in r²SCAN+rVV10 by our DFT code.", "cubic_cell_side_angstrom": 14.653, "positions_angstrom": {"As": [[12.08, 14.29, 12.98], [13.67, 1.0, 14.33], [5.01, 1.99, 7.4], [4.05, 13.43, 5.8], [6.93, 12.4, 5.16], [5.35, 14.36, 10.22], [13.76, 12.72, 2.64], [8.68, 1.38, 8.95], [4.22, 8.67, 3.91], [4.13, 2.91, 3.06], [0.42, 5.49, 6.79], [5.7, 7.41, 2.41], [6.03, 3.47, 11.16], [9.59, 8.48, 11.26], [8.77, 6.81, 9.65], [10.91, 1.35, 11.62], [10.03, 14.44, 7.65], [10.88, 10.3, 10.14], [9.16, 14.39, 10.78], [6.63, 0.23, 8.13], [9.28, 4.91, 6.13], [0.82, 6.07, 11.75], [8.66, 7.02, 4.93], [13.08, 9.37, 11.06], [11.68, 8.33, 14.45], [11.7, 7.54, 12.09], [12.81, 12.69, 9.57], [13.94, 13.23, 11.72], [6.13, 13.03, 2.9], [8.96, 11.22, 4.48]], "Ge": [[10.53, 13.14, 4.45], [2.37, 5.85, 9.81], [0.37, 9.19, 7.73], [6.65, 5.87, 4.04], [6.81, 13.0, 14.27], [1.55, 0.24, 1.73], [1.69, 3.11, 3.68], [9.14, 10.42, 6.8], [4.17, 6.26, 13.45], [5.63, 10.22, 5.24], [13.23, 10.88, 4.14], [3.59, 9.26, 10.82], [11.81, 5.02, 13.67], [14.61, 11.34, 0.83], [12.64, 7.63, 5.23], [0.01, 2.42, 12.52], [6.68, 10.21, 12.16], [7.81, 5.61, 13.62]], "Te": [[3.94, 1.86, 10.9], [0.46, 1.3, 5.17], [2.15, 4.03, 12.88], [1.65, 3.78, 8.35], [6.16, 10.06, 9.62], [9.65, 2.07, 13.84], [12.43, 0.5, 8.66], [3.66, 6.05, 1.56], [0.52, 11.84, 8.47], [13.69, 7.5, 9.24], [0.45, 3.55, 1.47], [13.19, 3.83, 5.98], [3.18, 0.04, 7.9], [2.77, 8.03, 8.27], [0.93, 9.15, 1.83], [12.6, 12.63, 5.97], [6.65, 10.79, 1.65], [8.13, 11.88, 8.7], [12.59, 10.75, 13.87], [1.87, 5.62, 4.59], [8.75, 11.53, 13.02], [4.01, 1.14, 1.16], [9.68, 0.81, 5.27], [0.66, 0.6, 10.73], [7.16, 4.35, 7.56], [1.71, 12.99, 14.44], [12.04, 2.78, 0.72], [11.21, 13.08, 1.93], [7.25, 8.46, 6.69], [11.51, 9.12, 3.32], [12.93, 3.95, 11.42], [4.99, 5.25, 5.96], [5.93, 3.78, 13.82], [9.29, 5.51, 1.19], [7.12, 0.53, 12.17], [2.54, 11.7, 10.8], [10.68, 5.54, 8.26], [5.48, 1.38, 4.84], [7.7, 3.83, 2.72], [9.09, 4.87, 11.42], [3.81, 10.98, 6.94], [8.11, 14.34, 1.74], [13.62, 6.57, 0.34], [3.79, 10.3, 1.91], [0.51, 9.23, 4.94], [4.96, 5.81, 10.29], [11.31, 9.33, 7.73], [4.38, 11.19, 13.08], [6.49, 7.92, 13.68], [2.11, 8.14, 12.86], [12.64, 5.43, 3.72], [1.81, 13.55, 4.35]]}}, "density": {"method": "The volume that VASP's r²SCAN+rVV10 gave after the learned potential's quench.", "known_error": "It was about 4% under the measured density in 32 chalcogenide glasses and films.", "g_per_cm3": 5.38}, "thermal_conductivity": {"method": "Calculated by the harmonic theory of Allen and Feldman, in r²SCAN+rVV10 without spin, by our plane-wave PAW DFT code. That relaxed the cell's atoms again at its volume, to 0.003 eV/Å, and found its force constants by perturbation theory, at 300 eV and Γ. They were interpolated to 4×4×4 wavevectors, with the long-ranged forces of the Born charges. A mode's diffusivity sums its couplings to the others by the heat flux, and we gave that sum's delta function a Gaussian's standard deviation of 0.32 meV, which is four spacings of the lower half of the modes. The modes have Bose–Einstein statistics, and the structure is frozen at every temperature. Anharmonicity, the long free paths of sound waves, any electrons' heat and a film's interfaces are left out.", "known_error": "It usually reads low, and it failed its check on changes. For about 35 chalcogenide glasses and films at room temperature, it gave a median of about 0.75 of the measured value, and 0.6 to 1.15 for eight in ten. Most bulk selenides read about 0.7, as did Ge₂Sb₂Te₅, the best-measured film, while one laboratory's films and two Te-rich glasses mostly read high. It followed the changes among bulk Ge–Ga–Se glasses, but among like tellurides it did worse than assuming none. Other temperatures are unchecked, and many such glasses soften or crystallise below 600 K.", "at_300_k_w_per_m_k": 0.143, "along_x_y_and_z_at_300_k_w_per_m_k": [0.137, 0.125, 0.167], "by_temperature_w_per_m_k": {"100 K": 0.134, "150 K": 0.139, "200 K": 0.141, "250 K": 0.143, "300 K": 0.143, "400 K": 0.144, "500 K": 0.144, "600 K": 0.144}}, "dielectric_response": {"method": "Perturbation theory in r²SCAN+rVV10 by our DFT code, on one shifted k-point, with the ions' part from the harmonic modes at Γ. One soft mode can dominate that part in a cell.", "known_error": "These weren't checked against measurements, and defect levels in a quenched cell's gap can inflate them. In 99 chalcogenide cells the electronic constant was a median 6% above that of a method in VASP, and the static one 9%. In this cell, the program warned that the k-points may be too few for this response.", "electronic_dielectric_constant": 19.6, "static_dielectric_constant": 33.9, "mean_born_charges_e": {"As": 0.6, "Ge": 2.24, "Te": -1.12}}, "run_times": ["r²SCAN+rVV10 relaxation, perturbation theory with a field and Allen–Feldman sums in our DFT code (100 atoms): 1,252 s on 16 vCPUs (AMD EPYC)."]}